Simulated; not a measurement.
{"formula": "K3Na2SnP3", "space_group": "Cmce", "property": "point defect", "of": {"defect": "Na vacancy", "site": ["Na", "8d", 0.0808, 0, 0]}, "method": {"name": "DD-RSH-CAM supercell at one k-point, with the atoms held where r²SCAN+rVV10 left them after a search in PBEsol, and corrected for its size", "program": "VASP 6.6.1, with our DFT code for the band gap and the permittivities, and pydefect 0.10.1 for the correction"}, "notes": ["VASP then ran DD-RSH-CAM on three of the defect's structures and on the perfect cell, with the atoms held. Those are the states that were stable in r²SCAN or might become so, and the hybrid hasn't tested any other charge. The valence-band top is the perfect cell's highest level, moved by r²SCAN's step from its k-point to the true top, and the gap of 2.3 eV is DD-RSH-CAM's by our DFT code. These values leave out spin–orbit coupling, which hardly changes the ground state's gap. DD-RSH-CAM's share of exact exchange falls from 100% at short range to 18% at long range, which is the inverse of the crystal's electronic permittivity, and is half way between at 0.4 Å.", "The remaining notes are on the crystal's structure and ground state.", "The gap in r²SCAN+rVV10 is typically 20 to 30% too narrow, by our tests."], "caution": "Some of these results are doubtful; see the notes after them.", "values": {"host_band_gap_eV": 2.26, "stable_charges": [0, -1], "further_charges_may_be_stable": true, "transition_levels": [{"charges": "0/-1", "above_valence_band_eV": 0.65, "below_conduction_band_eV": 1.62}]}, "structure": {"cell": {"a": 19.827, "b": 6.617, "c": 14.904}, "sites": [["K", "8f", 0, 0.2359, 0.1802], ["K", "16g", 0.1673, 0.228, 0.8239], ["Na", "8d", 0.0808, 0, 0], ["Na", "8d", 0.2446, 0, 0], ["Sn", "8d", 0.4114, 0, 0], ["P", "8f", 0, 0.2043, 0.407], ["P", "16g", 0.1583, 0.2205, 0.604]], "relaxed_in": "r²SCAN+rVV10", "starting_structure": "a calculated one from the Materials Project"}, "ground_state": {"method": "r²SCAN+rVV10", "program": "our DFT code", "energy_above_hull_meV_per_atom": 0, "magnetic_order": "none"}, "notes_on_the_results": {"notes": ["Charges from +1 to −1 were calculated, in a supercell of 72 atoms whose images lie 10.5 Å apart. There, at one mean-value k-point, away from Γ, VASP relaxed ten defect structures with PBEsol, and then, with r²SCAN+rVV10, the best at each charge that the defect held. A relaxation stops, often at its first step in the second functional, once it is predicted to gain under 4 meV more in the first or 8 meV in the second, and that gain is counted. One that runs out of steps may have up to 50 meV left. The size correction (after Kumagai and Oba) uses a static permittivity of 8.6 to 13.2 by axis. Of two sites it is on the one that is lowest at a charge of −1, by 0.21 eV in PBEsol. Its other charges were started only there, and on another site its levels may differ.", "As the Fermi level rises through the gap, the defect's charge goes from 0 to −1. (0/−1) lies 0.65 eV above the valence-band top and 1.62 eV below the conduction-band bottom. No positive state was found to be stable in the gap (but no starting structure put a second hole into the first one's distortion).", "Counting from the valence-band top, the study from r²SCAN+rVV10's energies, in HSE06's gap of 1.8 eV, has (0/−1) at 0.60 eV. That puts (0/−1) 1.23 eV below HSE06's conduction-band bottom. That study's energy at a charge of 0 isn't plain r²SCAN's, whose self-interaction tends to spread a carrier. The trapped hole's energy is taken from its orbital, as calculated in the same structure without that carrier.", "At a charge of −1, its 4 nearest P (at first 2.87 Å away) move about 0.1 Å outwards, its 2 nearest Na (at first 3.20 to 3.25 Å away) move about 0.15 Å inwards, its 2 nearest Sn (at first 3.31 Å away) move about 0.05 Å inwards, and its 2 nearest K (at first 3.48 Å away) move about 0.25 Å inwards. At a charge of 0, with one unpaired electron and 64% of the atoms' spin on one P, its 4 nearest P (at first 2.87 Å away) move about 0.05 Å outwards, its 2 nearest Na (at first 3.20 to 3.25 Å away) move about 0.1 Å inwards, its 2 nearest Sn (at first 3.31 Å away) move by under 0.05 Å on average, and its 2 nearest K (at first 3.48 Å away) move about 0.2 Å inwards.", "With self-interaction taken out, the study in r²SCAN traps a hole 0.60 eV from the valence-band top, at a charge of 0. Methods can differ by half an eV or more on such a carrier, even on one structure.", "The study in r²SCAN has these doubts, which the hybrid hasn't tested. With the Fermi level at the valence-band top, Sn on Na's site and a distant vacancy of Sn together cost 1.7 eV less, so there this vacancy may turn into such a pair."], "on_the_method": {"known_error": "This sort of defect wasn't checked systematically, but donors' levels deeper than 0.1 eV were 0.4 eV from measured ones on average, and anion vacancies' 0.2 eV."}}, "run_times": {"this_property": ["Our DFT code, r²SCAN DFPT permittivity and Born charges with their ground state (36 atoms, 45 k-points, further k-points of its own for the field's response): 3.0 min on 16 vCPUs (Intel Xeon).", "Our DFT code, RPA@r²SCAN dielectric matrix at one q-point with its ground state (36 atoms, 3 k-points, 4,078 empty bands, 100 eV screening cutoff): 8.9 min on 16 vCPUs (Intel Xeon).", "Our DFT code, DD-RSH-CAM single point (36 atoms, 6 k-points): 2.1 min on 32 vCPUs (Intel Xeon).", "Our DFT code, DD-RSH-CAM's screened stand-in single point with band energies (36 atoms, 6 k-points, bands at 2 k-points): 2.5 min on 32 vCPUs (Intel Xeon).", "Our DFT code, r²SCAN single point (36 atoms, 12 k-points): 25 s on 4 vCPUs (AMD EPYC).", "Our DFT code, r²SCAN single point (36 atoms, 48 k-points): 17 s on 16 vCPUs (AMD EPYC).", "Our DFT code, r²SCAN single point with band energies, 3 runs (36 atoms): from 10 s (24 k-points, bands at 4 k-points) to 27 s (12 k-points, bands at 59 k-points) on 16 vCPUs (AMD EPYC), summing to 57 s.", "Our DFT code, HSE06 single point with band energies (36 atoms, 6 k-points, bands at 2 k-points): 2.8 min on 32 vCPUs (Intel Xeon).", "Our DFT code, r²SCAN DFPT Γ-point phonons, permittivity and Born charges with their ground state (36 atoms, 16 k-points, further k-points of its own for the field's response): 3.0 min on 16 vCPUs (AMD EPYC).", "pydefect, finite-size charge corrections, 19 runs: 1 to 3 s each on 4 vCPUs (AMD EPYC), summing to 39 s.", "Its runs, timed or not, include those on the perfect crystal, and the semilocal search for the defect's structures."]}}